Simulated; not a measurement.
{"formula": "CsAg2InBr6", "space_group": "R3", "property": "Bader charges", "method": {"name": "r²SCAN+rVV10, with Bader's analysis of the density", "program": "our DFT code", "known_error": "In our tests on over 100 crystals, our DFT code's and VASP's mean charges of an element differed by 0.01 e in the median, and by about 0.3 e at most, in perchlorates, where our DFT code's match a calculation with all the electrons."}, "notes": ["A Bader charge is not an oxidation state: in a salt it's usually smaller, and in an alloy it also counts how the atoms share the space.", "Our own script averages the atoms' charges, and gives any maximum of the density on a bond between two like atoms of a non-metal or metalloid to those atoms.", "The remaining notes are on the crystal's structure and ground state.", "r²SCAN+rVV10 puts Cu's and Ag's filled d levels too high, so such a compound's gap is typically 1 to 2 eV too narrow, and can close."], "values": {"mean_charges_e": {"Cs": 0.85, "Ag": 0.53, "In": 1.52, "Br": -0.57}, "mean_basin_volumes_Å3": {"Cs": 38.0, "Ag": 21.1, "In": 15.8, "Br": 35.2}}, "structure": {"cell": {"a": 7.261, "c": 20.26}, "sites": [["Cs", "3a", 0, 0, 0], ["Ag", "3a", 0, 0, 0.1985], ["Ag", "3a", 0, 0, 0.7291], ["In", "3a", 0, 0, 0.5435], ["Br", "9b", 0.01, 0.3605, 0.1369], ["Br", "9b", 0.1276, 0.7892, 0.2944]], "relaxed_in": "r²SCAN+rVV10", "starting_structure": "a calculated one from the Alexandria database"}, "ground_state": {"method": "r²SCAN+rVV10", "program": "our DFT code", "energy_above_hull_meV_per_atom": 71, "magnetic_order": "none"}, "run_times": {"this_property": ["Our DFT code, r²SCAN+rVV10 single point with Bader charges (10 atoms, 5×5×5 k-mesh): 50 s on 4 vCPUs (Intel Xeon)."]}}